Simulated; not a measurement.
{"formula": "Co8Al", "space_group": "I4/mmm", "property": "magnetocrystalline anisotropy and orbital moments", "method": {"name": "r²SCAN with spin–orbit coupling, in the projected form, by second variation, summed by tetrahedra, without the spins' canting", "program": "dft", "known_error": "On 20 ferromagnetic metals in our tests, given their measured structures and orders, it had the measured easy direction for 16 and the anisotropy constant within a factor of two for 10, but another order can reverse its sign. r²SCAN has no unique form for spins that can tilt. On 60 random magnets with small cells, in the DFT code but with smearing, older PAW data and coarser k-meshes, the spin–orbit part in its multicollinear form, which we trust less, differed from the projected form's by a median of 21%, and had the other sign for 6."}, "notes": ["The anisotropy is for 0 K, and includes the dipolar energy. We haven't tested the orbital moments against measurements.", "An element's sites are numbered as they come in the structure.", "The remaining notes are on the crystal's structure and ground state.", "r²SCAN puts the magnetic metals Cr, Fe and Co too low in energy beside many of their compounds, so one that has been made can seem unstable, most of all where that element is among its competing phases.", "r²SCAN can give a metal moments that are too large, or that the real one lacks, and can choose the wrong order."], "structure": {"cell": {"a": 7.509, "c": 3.536}, "sites": [["Co", "8h", 0.3285, 0.3285, 0], ["Co", "8i", 0.3389, 0, 0], ["Al", "2a", 0, 0, 0]], "relaxed_in": "r²SCAN", "starting_structure": "a calculated one from the Alexandria database"}, "values": {"anisotropy_constant_MJ_per_m3": -0.15, "anisotropy_energy_meV_per_magnetic_atom": -0.012, "easy_plane_at_right_angles_to": "c", "direction_is_clear_of_the_k_point_error": true, "field_that_turns_it_out_of_the_plane_T": 0.24, "spin_magnetisation_T": 1.6, "orbital_moments_μB": {"spins along c": {"Co1": 0.073, "Co2": 0.067, "Al": -0.002}, "spins along a": {"Co1": 0.069, "Co2": 0.072, "Al": -0.002}}}, "ground_state": {"method": "r²SCAN", "program": "dft", "energy_above_hull_meV_per_atom": 50, "magnetic_order": "ferromagnetic"}, "notes_on_the_results": {"notes": ["Spin–orbit coupling is added to the collinear state by second variation. In r²SCAN the spin moments within atomic spheres are Co1 1.82, Co2 1.84, Al −0.09 μB.", "The spins lie in the plane at right angles to c. Along c they cost 0.0117 meV per magnetic atom more, so K = −0.150 MJ/m³, to within about 0.022 from the k-points and how they are summed.", "In meV per magnetic atom, the energy along a less that along c is made of −0.0104 from spin–orbit coupling in second variation with smearing, −0.0034 from removing the smearing and +0.0021 from the dipolar fields between the atoms (without a sample's shape). Half the change in each element's spin–orbit energy is Co −0.0103, Al −0.0001. That splits what two elements cause together equally between them, and would add up to the first part if second order were exact.", "Orbital moments are means over a site's atoms, projected on orthogonalised (Löwdin) atomic orbitals, in second variation, and positive where parallel to the atom's spin.", "As a magnet it has no easy axis, and so no magnetic hardness.", "The dipolar part is summed over the spin density of the run without spin–orbit coupling. It leaves out each atom's field on itself, taking an atom to be all the points that lie nearest to it.", "In its projected form, r²SCAN sees the spin density only along the direction that is being tested, so a tilt of the spins away from that direction has no exchange field. Symmetry lets the spins cant when they lie along some of these directions. The projected form leaves out the energy of that canting, which can exceed the whole anisotropy, and reverse its sign.", "The finest k-mesh has 10,125 points. The directions' energies are summed on it by tetrahedra, which have no smearing but converge more slowly with the k-mesh. The density, the spin and orbital moments and the elements' shares have a Gaussian smearing of 0.1 eV. The PAW data and the cutoff, of 561 eV, are the defaults of the DFT code."]}, "run_times": {"this_property": ["r²SCAN single point (9 atoms, 375 k-points, spin-polarised): 42 s on 4 vCPUs (Intel Xeon).", "NumPy and SciPy, dipolar sum over the spin density: 8 s on 4 vCPUs (Intel Xeon).", "r²SCAN single point with force-theorem magnetic anisotropy, continued from the converged state, 2 runs (9 atoms, 375 k-points, spin-polarised): 18 min (3,000-point k-mesh for the non-self-consistent bands) and 31 min (10,125-point k-mesh for the non-self-consistent bands) on 4 vCPUs (Intel Xeon).", "Together these used 3.3 vCPU-hours."]}}